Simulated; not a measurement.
{"formula": "Dy2O2Te", "space_group": "I4/mmm", "property": "Seebeck coefficient against doping and temperature", "of": {"carriers": "electrons"}, "method": {"name": "Boltzmann equation at a constant relaxation time, on r²SCAN's bands with spin–orbit coupling", "program": "VASP 6.6.1 and BoltzTraP2 26.3.1", "known_error": "In our only tests with gaps over 1 eV in r²SCAN, on three oxides and TiCoSb, whose gaps reach 2.2 eV, it fell short of all 14 measured coefficients, typically by a third."}, "notes": ["The bands are VASP's, with its own PAW files, since our DFT code can't give spin–orbit coupling with the PAW files that we made to hold 4f in the core. So their gap without the coupling can differ from the ground state's.", "BoltzTraP2 interpolated the bands from 404 k-points that symmetry leaves distinct, and misses further points near the edges by about 1 meV.", "Each mass is that of one parabolic band with as many electrons and the same conductivity or Seebeck coefficient.", "While one sign of carrier conducts, the coefficient depends on how the relaxation time changes with energy, and not on its length. The second set of values has scattering in proportion to the density of states, which in doped crystals missed measurements by more, nearly always falling short, and sometimes had the wrong sign.", "The highest power factor is sought among the dopings of 10¹⁷ to 10²¹ per cm³ that give the coefficient the carriers' own sign, and leave the Fermi level within 0.5 eV of the gap.", "Doping only moves the Fermi level in the static crystal's bands, which is crude at 10²¹ per cm³. Phonon drag and polarons are left out, and whether the crystal can be so doped or so heated isn't calculated.", "The remaining notes are on the crystal's structure and ground state.", "A real form can lie above another if it is made at high pressure or temperature. DFT can also misrank two forms, as r²SCAN puts rutile above anatase, and hcp Co above bcc.", "Dy is calculated as trivalent, with its 4f electrons held in the core, so their moment and levels are left out. Its PAW file is pslibrary's, regenerated with an added f projector that was set by agreement with VASP.", "The gap in r²SCAN is typically 20 to 30% too narrow, by our tests.", "The ground state's values with spin–orbit coupling are our DFT code's without it, plus the changes that VASP finds in r²SCAN, since our DFT code can't add it with our PAW files that hold 4f electrons in the core."], "caution": "Some of these results are doubtful; see the notes after them.", "values": {"net_doping_per_cm3": [1e+18, 1e+19, 1e+20, 1e+21], "seebeck_coefficient_microvolt_per_K": {"300 K": [-634, -436, -237, -55], "600 K": [-691, -492, -294, -97], "900 K": [-699, -524, -325, -126]}, "seebeck_coefficient_with_scattering_by_density_of_states_microvolt_per_K": {"300 K": [-638, -439, -242, -61], "600 K": [-699, -500, -302, -105], "900 K": [-715, -533, -334, -134]}, "seebeck_coefficient_by_axis_microvolt_per_K": {"a": {"300 K": [-634, -436, -237, -55], "600 K": [-691, -492, -294, -97], "900 K": [-699, -524, -325, -126]}, "c": {"300 K": [-628, -430, -236, -56], "600 K": [-692, -493, -295, -93], "900 K": [-517, -519, -322, -117]}}, "conductivity_over_relaxation_time_1e18_per_ohm_m_s": {"300 K": [0.017, 0.17, 1.7, 19], "600 K": [0.018, 0.18, 1.8, 19], "900 K": [0.019, 0.19, 1.9, 20]}, "conductivity_over_relaxation_time_by_axis_1e18_per_ohm_m_s": {"a": {"300 K": [0.025, 0.25, 2.5, 28], "600 K": [0.027, 0.27, 2.7, 29], "900 K": [0.028, 0.28, 2.8, 30]}, "c": {"300 K": [0.00014, 0.0014, 0.014, 0.17], "600 K": [0.00015, 0.0015, 0.015, 0.17], "900 K": [0.00017, 0.0015, 0.016, 0.16]}}, "undoped_seebeck_coefficient_microvolt_per_K": {"900 K": 488}, "undoped_seebeck_coefficient_with_scattering_by_density_of_states_microvolt_per_K": {"900 K": 318}, "undoped_seebeck_coefficient_by_axis_microvolt_per_K": {"a": {"900 K": 479}, "c": {"900 K": 892}}, "undoped_conductivity_over_relaxation_time_1e18_per_ohm_m_s": {"900 K": 0.0048}, "undoped_conductivity_over_relaxation_time_by_axis_1e18_per_ohm_m_s": {"a": {"900 K": 0.007}, "c": {"900 K": 0.0003}}, "undoped_carriers_of_each_sign_per_cm3": {"900 K": 6.5e+16}, "fermi_level_above_the_conduction_band_bottom_eV": {"300 K": [-0.14, -0.08, -0.01, 0.14], "600 K": [-0.31, -0.19, -0.06, 0.14], "900 K": [-0.49, -0.31, -0.13, 0.13]}, "conductivity_mass_in_electron_masses": {"300 K": [1.7, 1.7, 1.7, 1.5], "600 K": [1.6, 1.6, 1.6, 1.5], "900 K": [1.5, 1.5, 1.5, 1.4]}, "seebeck_mass_in_electron_masses": {"300 K": [3.0, 3.0, 2.8, 1.9], "600 K": [2.3, 2.3, 2.2, 1.7], "900 K": [2.0, 2.0, 1.9, 1.6]}, "highest_power_factor_over_relaxation_time_1e10_W_per_m_K2_s": {"300 K": 11, "600 K": 22, "900 K": 33}, "doping_at_that_power_factor_per_cm3": {"300 K": 2e+20, "600 K": 4e+20, "900 K": 6e+20}, "seebeck_coefficient_at_that_power_factor_microvolt_per_K": {"300 K": -165, "600 K": -164, "900 K": -166}, "gap_of_these_bands_eV": 1.41}, "structure": {"cell": {"a": 3.911, "c": 12.439}, "sites": [["Dy", "4e", 0, 0, 0.3372], ["O", "4d", 0, 0.5, 0.25], ["Te", "2a", 0, 0, 0]], "relaxed_in": "r²SCAN", "starting_structure": "a measured one from the Crystallography Open Database"}, "ground_state": {"method": "r²SCAN", "program": "our DFT code", "energy_above_hull_meV_per_atom": 8, "magnetic_order_without_4f_moments": "none"}, "notes_on_the_results": {"notes": ["The undoped crystal's own electrons and holes change the coefficient by 10 μV/K or more up to 10¹⁸ per cm³ at 900 K, and the second set's often at heavier doping and lower temperature too. Those values hang on the gap, and on giving electrons and holes the same relaxation time. r²SCAN usually makes a gap too narrow. In our DFT code and without spin–orbit coupling, HSE06 gives these bands a gap of 1.68 eV.", "The bands have a gap of 1.41 eV, against a gap of 1.44 eV without spin–orbit coupling. The 4f electrons of Dy are held in the core. That leaves out their moments, which would scatter the carriers, and their levels, which may lie in the gap and trap them.", "Within 0.3 eV of their bottom, the conduction bands have minima at the zone-boundary point k = (0.5, 0.5, 0) (one valley). Here k is in the reciprocal axes of the conventional cell. Valleys with a barrier of under 15 meV between them count as one.", "The undoped values hang on the gap, and the coefficient above all on the assumption that electrons and holes have the same relaxation time. At 900 K they hold only for a perfect crystal, since a real one's defects can outnumber so few carriers. At 300 and 600 K the gap is too wide for the sums to give them.", "The values without an axis are for grains of all orientations side by side. It can conduct under 5% as well along c as it does at best, so the coefficient there is of little use, and a few carriers of the other sign can set it.", "The remaining notes are on the crystal's structure and ground state.", "The crystal lies 8 meV per atom above another structure of this formula, one from our own calculations in space group Pnma."]}, "run_times": {"this_property": ["VASP, r²SCAN single point, 2 runs (5 atoms): 19 s (75 k-points, light settings) and 37 s (243 k-points) on 4 vCPUs (Intel Xeon).", "VASP, r²SCAN single point with band energies (5 atoms, 100 k-points, bands at 130 k-points): 93 s on 4 vCPUs (Intel Xeon).", "VASP, r²SCAN+SOC single point with band energies, 3 runs (5 atoms, 100 k-points): from 6.6 min (bands at 48 k-points) to 21 min (bands at 249 k-points) on 4 vCPUs (Intel Xeon), summing to 45 min.", "BoltzTraP2, band interpolation and Boltzmann transport (5 atoms, 3 bands, 404 irreducible k-points): 5 s on 4 vCPUs (AMD EPYC).", "BoltzTraP2, band interpolation and search for valleys (5 atoms, 3 bands, 404 irreducible k-points): 3 s on 4 vCPUs (AMD EPYC).", "Together these used 3.1 vCPU-hours."]}}